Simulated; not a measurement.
{"formula": "Mg3Cr2Al18", "space_group": "Fd-3m", "property": "magnetic moments under pressure", "method": {"name": "r²SCAN, from cells of slightly less and more volume with the shape and atoms relaxed, at 0 K", "program": "dft", "known_error": "In our tests of r²SCAN on three strongly magnetic metals, the net moment's fall with pressure was within 12% of the measured one in two of them, but three times too small in YFe₂, and in 29 crystals whose d ln m/d ln V was 1 or more, another meta-GGA found no magnetic order in half, and typically differed by a factor of two in the rest."}, "notes": ["The remaining notes are on the crystal's structure and ground state.", "r²SCAN can give a metal moments that are too large, or that the real one lacks, and can choose the wrong order."], "values": {"log_moment_slope_with_log_volume": 3.97, "hydrostatic_bulk_modulus_GPa": 87.5}, "structure": {"origin_choice": 2, "cell": {"a": 14.408}, "sites": [["Mg", "8a", 0.125, 0.125, 0.125], ["Mg", "16c", 0, 0, 0], ["Cr", "16d", 0.5, 0.5, 0.5], ["Al", "48f", 0.4879, 0.125, 0.125], ["Al", "96g", 0.058, 0.058, 0.3263]], "relaxed_in": "r²SCAN", "starting_structure": "a calculated one from the Materials Project"}, "ground_state": {"method": "r²SCAN", "program": "dft", "energy_above_hull_meV_per_atom": 0, "magnetic_order": "ferromagnetic"}, "notes_on_the_results": {"notes": ["With 2% less and more volume (steps of 0.02 in ln V), and the shape and atoms relaxed, in the same magnetic order, the pressure changes by +1.83 and −1.67 GPa, which is a bulk modulus of 87.5 GPa.", "The integral of the spin density's size, which is 0.21 μB per atom, changes by −8.04% when squeezed and by +7.85% when stretched, so d ln m/d ln V is 3.97. The net moment changes by −0.203 and +0.190 μB per formula unit."]}, "run_times": {"this_property": ["r²SCAN relaxation in a fixed cell, 3 runs (46 atoms, 5×5×5 k-mesh, spin-polarised, 3 steps): 33 to 38 s each on 16 vCPUs (AMD EPYC), summing to 1.8 min."]}}